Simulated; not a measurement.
{"material": "amorphous SiO₂/largely crystalline HfO₂ with an oxide layer of Li, at 10.9×10¹⁴ cations/cm²", "family": "thinner and thicker dipole layers between amorphous silica and largely crystalline hafnia", "design": {"dopant": "Li", "codopant": null, "share": 50, "cations": 12}, "added_cations_1e14_per_cm2": {"Li": 10.88}, "method": "Learned potentials made this structure. NEP89 quenched the two films, and PET-MAD relaxed them, and then, with every mass set to 25 u, melted the middle of the stack at 5000 K, held it at 3200 K for 4.5 ps, cooled it to 1400 K in 9 ps and then to 100 K, and relaxed it. r²SCAN at 500 eV (PAW, Γ point, dipole correction) then relaxed it for up to 12 steps, towards 0.12 eV/Å. Atoms tagged 0 stayed where the potentials put them, and those tagged 2 moved as one body. The undoped stacks' and crystalline oxides' values were calculated beforehand in the DFT code, with the same PAW files. A threshold shift is the vacuum step of a blank, which is the same stack with a layer of HfO₂, less this stack's. The blank's layer has as many cations as this one. What HSE06 adds to the blank is taken from a blank with eight. No cell was tested for whether bonds still join the silica to the hafnia.", "check_against_measurements": "At this dose the method failed its check. With La, Al and Y, mean shifts from the blank were 0.37 V off, where predicting no shift gives 0.29, though the three came out in the measured order. From the stack with no layer, which wasn't the check's zero, they were 0.20 V off. The measured values were interpolated or scaled from other doses, and the other elements and quantities are unchecked at this one. No measured shift was compared for Li.", "limits": "There is no silicon channel, gate metal or fixed charge, and the layer was put at the interface by hand. The potentials have no explicit long-range electrostatics. PET-MAD's energies favour large dipoles more than r²SCAN's do, so it probably exaggerates differences between layers. The slab's free faces can set its gap. The melt's height is fixed by an assumed volume for each oxide, which the added thickness mostly repeats.", "note": "This is one small glass. Its step scatters from glass to glass by 0.6 to 1.2 V, depending on the layer, so only the mean of many is a prediction. A state's shares are as the DFT code divides it among the atoms, and another division would give other shares.", "zero_of_the_shifts": "The blank only adds HfO₂ to HfO₂, which should shift nothing, yet its vacuum step lies 0.41 ± 0.05 V from that of the stack with no layer, for an unknown cause. So the zero of these shifts is unsure by about that much, and those from the blank were mostly more negative than the measured ones.", "threshold_shift_of_all_cells_V": {"mean": -1.073, "standard_error": 0.085, "cells": 125, "mean_from_the_stack_with_no_layer": -0.671}, "r2SCAN": {"vacuum_step_hafnia_less_silica_eV": -1.222, "slab_gap_eV": 4.437, "highest_filled_state_shares": {"Si": 0.0, "O": 0.95, "Hf": 0.05, "Li": 0.0}, "lowest_empty_state_shares": {"Si": 0.0, "O": 0.39, "Hf": 0.61, "Li": 0.01}, "threshold_shift_V": -0.282, "largest_force_left_eV_per_angstrom": 0.425, "dopants": {"Li": {"effective_coordination_number": 3.06, "oxygen_bond_angstrom": 1.959, "share_of_its_oxygens_on_Si": 0.46, "share_of_its_oxygens_on_Hf": 0.69}}, "Si_O_Si_bridges": 41, "oxygens_on_one_Si": 14, "O_O_bonds": 0}, "structure_from_the_learned_potentials": {"cell_angstrom": [10.5, 10.5, 28.0], "elements": "Si O Si O O O O O O Si O O Si O O O Si O O O Si O O O Si O O O O O Si O Si Si Si Si Si Si O O O O O Si Si O O O Si O O Si O Si Si O O Si O Si O O O O Si O O O O O Si O O Hf O O O O O O O O Hf Hf O Hf O O Hf O O O O O O O O O Hf Hf Hf Hf Hf Hf Hf O Hf O O O O O Hf Hf Hf Hf O O O Hf O O O Hf O O O Hf O O O O O Hf Hf O O O O Hf O Hf O O Li O Li O Li O Li Li Li Li O Li Li O Li Li Li O", "tags": "001010011000010001111111000001010000111000110110110101100110010001101110211221221112112121212112221212111221111211212211222211222212122112121221111111111111111111", "positions_angstrom": [[4.132, 8.754, 5.853], [2.688, 8.373, 5.151], [0.706, 1.471, 13.479], [7.721, 10.191, 6.214], [0.449, 8.044, 12.859], [3.812, 10.216, 6.46], [1.936, 1.716, 5.971], [3.914, 3.271, 9.94], [5.189, 9.6, 10.914], [5.612, 3.394, 6.564], [0.353, 2.418, 8.061], [10.269, 0.332, 6.567], [8.254, 7.881, 8.388], [10.005, 2.049, 12.525], [8.756, 3.938, 7.823], [3.432, 5.638, 8.271], [9.342, 2.672, 8.654], [1.53, 2.659, 10.363], [2.798, 8.616, 11.845], [6.389, 4.219, 10.594], [4.091, 8.417, 10.903], [3.47, 5.128, 12.43], [9.264, 3.064, 10.186], [1.421, 6.313, 9.889], [0.407, 1.832, 6.522], [3.043, 1.366, 8.24], [9.001, 9.326, 8.371], [4.945, 4.82, 6.141], [0.233, 7.231, 5.472], [10.43, 0.988, 14.86], [9.237, 6.753, 5.911], [3.538, 8.02, 9.462], [8.638, 3.799, 6.196], [2.546, 6.866, 8.896], [3.883, 5.871, 6.716], [1.753, 7.31, 5.998], [1.74, 9.077, 12.972], [6.86, 4.195, 12.166], [3.38, 0.857, 10.764], [9.83, 2.774, 5.695], [2.514, 5.866, 5.821], [5.71, 3.415, 8.169], [0.37, 4.577, 11.884], [5.669, 1.89, 13.929], [7.04, 8.724, 5.995], [6.375, 5.676, 12.706], [1.268, 0.091, 12.811], [8.46, 1.379, 8.176], [5.501, 3.127, 9.738], [1.814, 2.567, 13.696], [4.424, 7.41, 6.741], [10.4, 7.449, 14.34], [5.634, 8.903, 5.19], [4.686, 6.089, 12.667], [9.794, 3.404, 11.677], [9.16, 6.843, 7.534], [8.917, 5.226, 5.483], [2.827, 2.018, 9.759], [8.172, 7.196, 9.806], [3.354, 1.25, 6.672], [6.888, 8.104, 7.516], [1.031, 6.266, 14.607], [7.098, 3.296, 5.899], [4.581, 2.198, 6.16], [8.854, 0.055, 7.326], [5.88, 1.654, 10.377], [5.984, 3.164, 12.987], [1.863, 7.658, 7.618], [8.965, 6.67, 14.096], [4.938, 7.129, 11.415], [4.899, 0.66, 11.251], [8.114, 7.74, 5.248], [9.276, 1.488, 22.795], [5.165, 4.249, 16.455], [0.05, 4.313, 17.881], [6.467, 1.485, 22.845], [9.277, 4.99, 22.792], [2.576, 2.977, 16.803], [1.537, 3.236, 21.033], [4.032, 8.486, 22.796], [2.697, 8.632, 19.21], [5.255, 2.824, 17.845], [3.741, 7.053, 18.522], [0.071, 10.234, 22.422], [7.896, 1.465, 19.241], [9.228, 3.072, 18.636], [4.027, 1.492, 22.791], [3.448, 5.082, 15.831], [7.904, 1.487, 21.322], [4.26, 7.891, 16.599], [4.068, 6.735, 20.836], [7.07, 1.287, 14.451], [9.283, 8.488, 22.796], [4.759, 2.413, 15.182], [5.349, 5.558, 18.095], [4.024, 4.99, 22.797], [6.466, 4.986, 22.846], [4.062, 3.243, 20.836], [2.962, 7.044, 15.287], [5.321, 6.736, 22.422], [7.042, 6.775, 14.719], [2.656, 4.988, 21.32], [1.884, 4.711, 17.443], [7.067, 6.628, 18.653], [6.042, 8.948, 16.763], [6.787, 3.237, 21.032], [0.074, 6.737, 22.417], [2.325, 0.056, 16.909], [7.332, 7.199, 16.771], [5.537, 8.075, 18.73], [6.625, 4.961, 15.432], [9.313, 3.235, 20.838], [8.593, 1.077, 15.621], [3.726, 1.468, 17.39], [7.904, 4.987, 21.322], [1.526, 10.314, 18.668], [9.316, 10.235, 20.838], [1.218, 4.987, 22.843], [8.392, 2.556, 16.844], [8.926, 10.178, 18.732], [1.217, 1.486, 22.849], [6.473, 8.488, 22.847], [6.79, 10.236, 21.03], [5.316, 3.237, 22.42], [7.943, 4.844, 19.137], [10.338, 8.514, 15.501], [6.792, 6.738, 21.035], [5.324, 10.235, 22.42], [1.54, 10.237, 21.034], [4.067, 10.233, 20.839], [0.011, 9.11, 18.275], [9.317, 6.738, 20.836], [4.695, 6.825, 14.107], [2.659, 8.488, 21.322], [2.653, 1.487, 21.323], [2.844, 1.348, 19.171], [2.847, 5.156, 19.089], [1.543, 6.738, 21.028], [2.03, 6.779, 17.164], [0.067, 3.235, 22.422], [7.933, 10.217, 16.926], [7.909, 8.487, 21.323], [1.224, 8.485, 22.845], [8.435, 4.075, 12.388], [1.117, 9.921, 15.571], [4.994, 0.86, 12.863], [1.576, 4.458, 10.13], [5.286, 0.131, 17.552], [5.16, 3.802, 19.401], [6.479, 8.67, 14.869], [2.261, 3.619, 12.239], [6.658, 6.613, 10.578], [9.962, 6.375, 9.516], [5.224, 9.875, 19.422], [2.414, 8.803, 14.414], [2.93, 3.216, 14.901], [10.183, 5.03, 13.691], [7.979, 8.445, 19.222], [0.284, 7.726, 17.143], [6.63, 1.576, 17.859], [1.31, 6.306, 11.821], [10.41, 1.237, 18.602]]}, "structure_after_r2SCAN": {"cell_angstrom": [10.5, 10.5, 28.0], "elements": "Si O Si O O O O O O Si O O Si O O O Si O O O Si O O O Si O O O O O Si O Si Si Si Si Si Si O O O O O Si Si O O O Si O O Si O Si Si O O Si O Si O O O O Si O O O O O Si O O Hf O O O O O O O O Hf Hf O Hf O O Hf O O O O O O O O O Hf Hf Hf Hf Hf Hf Hf O Hf O O O O O Hf Hf Hf Hf O O O Hf O O O Hf O O O Hf O O O O O Hf Hf O O O O Hf O Hf O O Li O Li O Li O Li Li Li Li O Li Li O Li Li Li O", "tags": "001010011000010001111111000001010000111000110110110101100110010001101110211221221112112121212112221212111221111211212211222211222212122112121221111111111111111111", "positions_angstrom": [[4.132, 8.754, 5.853], [2.688, 8.373, 5.151], [0.724, 1.373, 13.526], [7.721, 10.191, 6.214], [0.532, 7.935, 12.859], [3.812, 10.216, 6.46], [1.936, 1.716, 5.971], [3.978, 3.226, 9.985], [5.241, 9.542, 10.836], [5.612, 3.394, 6.564], [0.353, 2.418, 8.061], [10.269, 0.332, 6.567], [8.254, 7.881, 8.388], [10.085, 1.884, 12.466], [8.756, 3.938, 7.823], [3.432, 5.638, 8.271], [9.342, 2.672, 8.654], [1.588, 2.668, 10.345], [2.873, 8.59, 11.845], [6.458, 4.109, 10.596], [4.151, 8.355, 10.896], [3.504, 5.104, 12.392], [9.319, 3.024, 10.191], [1.456, 6.358, 9.966], [0.407, 1.832, 6.522], [3.043, 1.366, 8.24], [9.001, 9.326, 8.371], [4.945, 4.82, 6.141], [0.233, 7.231, 5.472], [10.465, 0.831, 14.886], [9.237, 6.753, 5.911], [3.599, 7.971, 9.459], [8.638, 3.799, 6.196], [2.546, 6.866, 8.896], [3.883, 5.871, 6.716], [1.753, 7.31, 5.998], [1.842, 8.957, 13.025], [6.91, 4.068, 12.168], [3.407, 0.848, 10.774], [9.83, 2.774, 5.695], [2.514, 5.866, 5.821], [5.71, 3.415, 8.169], [0.447, 4.454, 11.886], [5.742, 1.738, 13.917], [7.04, 8.724, 5.995], [6.445, 5.559, 12.7], [1.45, 0.022, 12.954], [8.46, 1.379, 8.176], [5.549, 3.068, 9.727], [1.662, 2.65, 13.804], [4.424, 7.41, 6.741], [10.51, 7.209, 14.317], [5.634, 8.903, 5.19], [4.767, 6.007, 12.675], [9.833, 3.306, 11.704], [9.16, 6.843, 7.534], [8.917, 5.226, 5.483], [2.875, 2.013, 9.746], [8.24, 7.326, 9.88], [3.354, 1.25, 6.672], [6.888, 8.104, 7.516], [1.213, 6.093, 14.598], [7.098, 3.296, 5.899], [4.581, 2.198, 6.16], [8.854, 0.055, 7.326], [5.915, 1.571, 10.316], [6.036, 3.044, 13.004], [1.863, 7.658, 7.618], [9.079, 6.452, 14.103], [5.013, 7.098, 11.468], [4.94, 0.588, 11.204], [8.114, 7.74, 5.248], [9.496, 1.188, 22.87], [5.232, 3.991, 16.522], [0.216, 4.0, 17.898], [6.688, 1.186, 22.92], [9.497, 4.691, 22.868], [2.878, 2.788, 16.948], [1.758, 2.937, 21.109], [4.253, 8.187, 22.871], [2.883, 8.351, 19.284], [5.491, 2.528, 17.861], [3.923, 6.787, 18.591], [0.292, 9.935, 22.497], [8.081, 1.169, 19.314], [9.417, 2.766, 18.698], [4.248, 1.193, 22.866], [3.534, 4.873, 15.857], [8.125, 1.188, 21.397], [4.423, 7.637, 16.685], [4.289, 6.436, 20.911], [7.123, 1.108, 14.474], [9.503, 8.189, 22.871], [4.813, 2.21, 15.165], [5.513, 5.291, 18.141], [4.245, 4.691, 22.872], [6.686, 4.686, 22.922], [4.282, 2.944, 20.911], [3.102, 6.862, 15.352], [5.542, 6.438, 22.497], [7.205, 6.5, 14.774], [2.876, 4.689, 21.395], [2.042, 4.49, 17.53], [7.233, 6.33, 18.724], [6.224, 8.649, 16.841], [7.008, 2.938, 21.108], [0.294, 6.438, 22.493], [2.492, -0.187, 16.977], [7.497, 6.889, 16.836], [5.728, 7.787, 18.827], [6.661, 4.712, 15.457], [9.534, 2.936, 20.914], [8.631, 0.836, 15.655], [3.92, 1.183, 17.485], [8.124, 4.688, 21.397], [1.716, 10.03, 18.744], [9.536, 9.936, 20.913], [1.438, 4.688, 22.918], [8.535, 2.275, 16.912], [9.113, 9.882, 18.788], [1.437, 1.187, 22.924], [6.694, 8.189, 22.923], [7.011, 9.937, 21.105], [5.537, 2.938, 22.495], [8.116, 4.539, 19.214], [10.463, 8.265, 15.504], [7.012, 6.439, 21.11], [5.544, 9.936, 22.495], [1.761, 9.938, 21.109], [4.287, 9.934, 20.914], [0.196, 8.854, 18.287], [9.537, 6.439, 20.911], [4.781, 6.654, 14.15], [2.88, 8.189, 21.397], [2.874, 1.188, 21.398], [3.06, 1.044, 19.252], [2.994, 4.911, 19.17], [1.764, 6.44, 21.103], [2.167, 6.54, 17.225], [0.288, 2.936, 22.497], [8.104, 9.961, 16.982], [8.129, 8.188, 21.398], [1.444, 8.186, 22.92], [8.464, 3.888, 12.415], [1.205, 9.736, 15.636], [5.06, 0.739, 12.825], [1.073, 4.411, 9.928], [5.476, -0.16, 17.622], [5.572, 3.364, 19.515], [6.637, 8.391, 14.95], [2.384, 3.367, 12.063], [6.813, 6.716, 10.764], [10.139, 7.186, 10.571], [5.464, 9.593, 19.507], [2.536, 8.603, 14.438], [3.032, 2.993, 14.964], [11.249, 4.398, 13.923], [8.178, 8.15, 19.278], [0.406, 7.467, 17.145], [6.825, 1.254, 17.918], [1.821, 5.844, 11.747], [10.601, 0.961, 18.71]]}, "run_times": ["melt and quench of 2 cells with the learned potential PET-MAD, 64 runs (162 atoms): 2,382 to 5,534 s each on 4 vCPUs (AMD EPYC, Intel Xeon).", "r²SCAN relaxation, 125 runs (162 atoms): 84 to 815 s each on 16 vCPUs (AMD EPYC, Intel Xeon).", "HSE06 single point, 4 runs (162 atoms): 413 to 590 s each on 16 vCPUs (AMD EPYC)."]}